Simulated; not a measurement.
{"formula": "Mg2HgZnS4", "space_group": "I-42m", "property": "point defect", "of": {"defect": "Al on Zn's site"}, "method": {"name": "HSE06 supercell at one k-point, with the atoms held where r²SCAN left them after a search in PBEsol, and corrected for its size", "program": "VASP 6.6.1, with our DFT code for the band gap and the permittivities, and pydefect 0.10.1 for the correction"}, "notes": ["Charges from +1 to −1 were calculated, in a supercell of 48 atoms whose images lie 10.6 Å apart. There, at one mean-value k-point, away from Γ, VASP relaxed ten defect structures with PBEsol, and then, with r²SCAN, the best at each charge that the defect held. A relaxation stops, often at its first step in the second functional, once it is predicted to gain under 4 meV more in the first or 8 meV in the second, and that gain is counted. One that runs out of steps may have up to 50 meV left. The size correction (after Kumagai and Oba) uses a static permittivity of 9.2 to 9.3 by axis.", "VASP then ran HSE06 on three of the defect's structures and on the perfect cell, with the atoms held. Those are the states that were stable in r²SCAN or might become so, and the hybrid hasn't tested any other charge. The valence-band top is the perfect cell's highest level, moved by r²SCAN's step from its k-point to the true top, and the gap of 2.8 eV is HSE06's by our DFT code. These values leave out spin–orbit coupling, which hardly changes the ground state's gap.", "Only the nearest neighbours are listed, so longer bonds may be left out.", "The remaining notes are on the crystal's structure and ground state.", "The gap in r²SCAN is typically 20 to 30% too narrow, by our tests."], "caution": "Some of these results are doubtful; see the notes after them.", "values": {"host_band_gap_eV": 2.79, "stable_charges": [1, 0], "further_charges_may_be_stable": true, "transition_levels": [{"charges": "+1/0", "above_valence_band_eV": 2.75, "below_conduction_band_eV": 0.04, "kind": "shallow donor"}]}, "structure": {"cell": {"a": 5.691, "c": 11.155}, "sites": [["Mg", "4d", 0, 0.5, 0.25], ["Hg", "2a", 0, 0, 0], ["Zn", "2b", 0, 0, 0.5], ["S", "8i", 0.2326, 0.2326, 0.374]], "relaxed_in": "r²SCAN", "starting_structure": "a calculated one from the Alexandria database"}, "ground_state": {"method": "r²SCAN", "program": "our DFT code", "energy_above_hull_meV_per_atom": 29, "magnetic_order": "none"}, "notes_on_the_results": {"notes": ["As the Fermi level rises through the gap, the defect's charge goes from +1 to 0. (+1/0) is shallow: no deeper state of its electron was found, and a hydrogen-like model with a calculated band mass of 0.23 free-electron masses binds it by roughly 0.037 eV. No negative state was found to be stable in the gap (but no starting structure put a second electron into the first one's distortion).", "Counting from the valence-band top, the study from r²SCAN's energies, in the same gap, has (+1/0) at 2.67 eV. That study's energy at a charge of 0 isn't plain r²SCAN's, whose self-interaction tends to spread a carrier. The trapped electron's energy is taken from its orbital, as calculated in the same structure without that carrier. Not all of that study's levels are settled.", "At a charge of +1, it has 4 S at 2.27 Å, where Zn had 4 S at 2.34 Å.", "At a charge of −1 the extra electrons spread widely from each of the search's usual starting structures that settled in PBEsol, whose conduction band lies too low. So three distorted starting structures were relaxed again at a k-point where that band lies 0.44 eV higher. The lowest structure that kept those electrons localised was relaxed in r²SCAN at the usual k-point, and kept them there too.", "A shallow level's depth isn't the hybrid's own, since the model takes its mass and permittivity from the study in r²SCAN. HSE06 often makes so wide a gap too narrow, by a few tenths of an eV or, in the widest, by over 2 eV, so levels may lie further from one edge or both than is given, and one just inside the true gap may be missed."], "on_the_method": {"known_error": "Twenty donors' levels were 0.13 eV from measured ones on average, but the eight deeper than 0.1 eV were 0.3 off and the worst 1.2."}}, "run_times": {"this_property": ["Our DFT code, r²SCAN single point (8 atoms, 75 k-points): 4 s on 4 vCPUs (AMD EPYC).", "Our DFT code, HSE06 single point (8 atoms, 75 k-points): 25 s on 16 vCPUs (AMD EPYC).", "Our DFT code, r²SCAN single point with band energies (8 atoms, 5×5×5 k-mesh, bands at 4 k-points): 6 s on 4 vCPUs (AMD EPYC).", "Our DFT code, r²SCAN DFPT Γ-point phonons, permittivity and Born charges with their ground state (8 atoms, 75 k-points, further k-points of its own for the field's response): 23 s on 16 vCPUs (AMD EPYC).", "pydefect, finite-size charge corrections, 16 runs: 2 to 3 s each on 4 vCPUs (AMD EPYC), summing to 37 s.", "Its runs, timed or not, include those on the perfect crystal, and the semilocal search for the defect's structures."]}}